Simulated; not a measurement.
{"formula": "SrCoNi2", "space_group": "R-3m", "property": "orbital make-up of the electronic states", "method": {"name": "r²SCAN, with Löwdin's projections of the states", "program": "our DFT code", "known_error": "In our tests on 61 crystals, our DFT code and VASP agreed within 0.05 eV on a centre and 1 point on a share nine times in ten, but another choice of orbitals often changes a share by 10 to 60% of itself, and typically moves a centre by 0.1 eV, or by 0.3 for an early metal's d and 0.7 for a metal's p."}, "notes": ["Our DFT code projects the states on free atoms' orbitals, made orthogonal by Löwdin's method, and our own script averages over energy, so counts and shares are approximate.", "A shell's centre is the mean energy of the middle 80% of its filled states, over all its element's atoms, and its marks are the means around their 10% and 90% points. Its count includes its share of the bonds, so a formally empty shell has one too.", "Energies are from the Fermi level, and states are counted down to −12 eV. A shell may have gaps between its marks, so its centre is a mean and needn't be a level. Weight in a distant band can pull a mark far out, and the centre too.", "Densities of states are of both spins, and are converged to about 5%, except beside narrow peaks and in dips. Those at the Fermi level are averaged over about 0.1 eV, so beside a steep edge they take in its tail.", "The rest of the states lies in shells that aren't named, such as most elements' outer s, or in no orbital, as between the atoms. Most metals' empty p shells aren't projected on, so their neighbours' counts and shares take in part of that weight.", "The empty d shell of Sr is projected on for the shares, and not for the counts.", "The d shell of Sr is wide enough to take in part of the neighbours' states, so its weight at the Fermi level can be too high.", "The remaining notes are on the crystal's structure and ground state.", "r²SCAN puts the magnetic metals Cr, Fe and Co too low in energy beside many of their compounds, so one that has been made can seem unstable, most of all where that element is among its competing phases.", "r²SCAN can give a metal moments that are too large, or that the real one lacks, and can choose the wrong order."], "caution": "The crystal's structure or ground state is in some doubt; see the notes after the results.", "values": {"filled_shells": {"Co 3d": {"electrons_per_atom": 7.7, "centre_eV": -2.73, "lower_mark_eV": -4.3, "upper_mark_eV": -1.0}, "Ni 3d": {"electrons_per_atom": 8.9, "centre_eV": -1.96, "lower_mark_eV": -3.5, "upper_mark_eV": -0.7}}, "states_at_the_fermi_level_per_eV_per_atom": 0.99, "mean_states_per_eV_per_atom_in_ranges_from_the_fermi_level": {"−1.5 to 0 eV": 1.35, "−0.3 to 0 eV": 0.93, "0 to 0.3 eV": 0.59, "0 to 1.5 eV": 0.75}, "shares_at_the_fermi_level_percent": {"Ni 3d": 56, "Co 3d": 21, "Sr 4d": 7, "the rest": 16}, "states_at_the_fermi_level_per_eV_per_atom_of_its_element": {"Sr 4d": 0.28, "Co 3d": 0.82, "Ni 3d": 1.1}}, "structure": {"cell": {"a": 4.05, "c": 15.686}, "sites": [["Sr", "3a", 0, 0, 0], ["Co", "3b", 0, 0, 0.5], ["Ni", "6c", 0, 0, 0.1862]], "relaxed_in": "r²SCAN", "starting_structure": "a calculated one from the Alexandria database"}, "ground_state": {"method": "r²SCAN", "program": "our DFT code", "energy_above_hull_meV_per_atom": 50, "magnetic_order": "antiferromagnetic", "kind_of_order_is_decided_in_this_method": false}, "notes_on_the_results": {"notes": ["Within 1.5 eV of the Fermi level the density of states, per eV and atom and averaged over about 0.1 eV, is highest (2.84) at −1.25 eV. It stays above half of that from −2.53 to −1.02 eV, which reaches beyond those 1.5 eV. Within 1.5 eV of the Fermi level it is lowest (0.41) at +0.60 eV.", "The remaining notes are on the crystal's structure and ground state.", "The magnetic order is undecided, since the lowest states are too close to rank with confidence."]}, "run_times": {"this_property": ["Our DFT code, r²SCAN single point with density of states, 2 runs (8 atoms, 10×10×10 k-mesh, 19×19×19 k-mesh for the density of states, spin-polarised): 36 to 42 s each on 16 vCPUs (AMD EPYC).", "Of these, the runs added for the analysis of the shells (methods run: r²SCAN) used 11 vCPU-minutes.", "Of these, the runs added for the analysis of the Fermi level (methods run: r²SCAN) used 9.6 vCPU-minutes.", "A calculation may also rest on runs that weren't added for it."]}}